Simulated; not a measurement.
{"formula": "CdZnGe2P4", "space_group": "I-4", "property": "point defect", "of": {"defect": "Zn vacancy"}, "method": {"name": "DD-RSH-CAM supercell at one k-point, with the atoms held where r²SCAN left them after a search in PBEsol, and corrected for its size", "program": "VASP 6.6.1, with our DFT code for the band gap and the permittivities, and pydefect 0.10.1 for the correction", "known_error": "This sort of defect wasn't checked systematically, but donors' levels deeper than 0.1 eV were 0.4 eV from measured ones on average, and anion vacancies' 0.2 eV."}, "notes": ["Charges from +4 to −2 were calculated, in a supercell of 48 atoms whose images lie 10.4 Å apart. There, at one mean-value k-point, away from Γ, VASP relaxed 36 defect structures with PBEsol, and then, with r²SCAN, the best at each charge that the defect held. A relaxation stops, often at its first step in the second functional, once it is predicted to gain under 4 meV more in the first or 8 meV in the second, and that gain is counted. One that runs out of steps may have up to 50 meV left. The size correction (after Kumagai and Oba) uses a static permittivity of 12.8 to 12.9 by axis.", "At a charge of 0 or above, the vacancy's holes can bond the anions around it in many ways. So further starting structures brought those anions together, or moved one towards the empty site. The most promising new structures, if any, were also relaxed in r²SCAN, and count where it finds them clearly lower. A still lower one isn't ruled out.", "The remaining notes are on the crystal's structure and ground state.", "The gap in r²SCAN is typically 20 to 30% too narrow, by our tests."], "caution": "Some of these results are doubtful; see the notes after them.", "structure": {"cell": {"a": 5.594, "c": 10.817}, "sites": [["Cd", "2a", 0, 0, 0], ["Zn", "2c", 0, 0.5, 0.25], ["Ge", "2b", 0, 0, 0.5], ["Ge", "2d", 0, 0.5, 0.75], ["P", "8g", 0.2311, 0.2379, 0.6302]], "relaxed_in": "r²SCAN", "starting_structure": "a calculated one from the Open Quantum Materials Database"}, "values": {"host_band_gap_eV": 1.92, "stable_charges": [2, 1, 0, -2], "further_charges_may_be_stable": true, "transition_levels": [{"charges": "+2/+1", "above_valence_band_eV": null, "below_conduction_band_eV": null}, {"charges": "+1/0", "above_valence_band_eV": 0.47, "below_conduction_band_eV": 1.44}, {"charges": "0/-2", "above_valence_band_eV": 0.55, "below_conduction_band_eV": 1.37}]}, "ground_state": {"method": "r²SCAN", "program": "our DFT code", "energy_above_hull_meV_per_atom": 12, "magnetic_order": "none"}, "notes_on_the_results": {"notes": ["VASP then ran DD-RSH-CAM on six of the defect's structures and on the perfect cell, with the atoms held. Those are the states that were stable in r²SCAN or might become so. The valence-band top is the perfect cell's highest level, moved by r²SCAN's step from its k-point to the true top, and the gap of 1.9 eV is DD-RSH-CAM's by our DFT code. DD-RSH-CAM's share of exact exchange falls from 100% at short range to 9% at long range, which is the inverse of the crystal's electronic permittivity, and is half way between at 0.4 Å.", "A hybrid can put a charge's structures and spins in another order than r²SCAN does, and tends to favour bonds between anions. So any other one that r²SCAN had relaxed was to be repeated too, if by r²SCAN's differences of energy it would come within 0.2 eV of being stable in DD-RSH-CAM, within 0.5 eV at a charge that DD-RSH-CAM hadn't yet run, or within 0.8 eV where it has more such bonds than r²SCAN's choice. That added two runs, at a charge of +4 and +2, but none of them changes the stable states.", "As the Fermi level rises through the gap, the defect's charge goes from +2 to +1, then 0, then −2. (+1/0) lies 0.47 eV above the valence-band top and 1.44 eV below the conduction-band bottom. (0/−2) lies 0.55 eV above the valence-band top and 1.37 eV below the conduction-band bottom. It takes more than one electron at once (negative U), and there the charge −1 lies 0.43 eV higher by a hydrogen-like estimate.", "At a charge of −2, its 4 nearest P (at first 2.39 Å away) move about 0.15 Å inwards. At a charge of 0, one P atom nearby moves 2.4 Å, into the empty site, and then has 3 P at 2.24 to 2.31 Å. At a charge of +1, with one unpaired electron and 55% of the atoms' spin on two Ge and one P, one P atom nearby moves 2.5 Å, into the empty site, and then has 3 P at 2.25 to 2.32 Å. At a charge of +2, one P atom nearby moves 2.4 Å, into the empty site, and then has 3 P at 2.23 to 2.31 Å.", "At a charge of 0, +1 and +2 it has in effect become P on Zn's site beside a vacancy of P. No barrier to that change was calculated, so a plain vacancy may persist, with other levels. Only the nearest neighbours are listed, so longer bonds may be left out.", "The study in r²SCAN has these doubts, which the hybrid hasn't tested. With the Fermi level at the valence-band top, Ge on Zn's site and a distant vacancy of Ge together cost 1.0 eV less, so there this vacancy may turn into such a pair.", "The charge +1 is stable by only 0.02 eV, which is within this method's error, so it may not be stable at all.", "Separate calculations, on this crystal or similar ones, suggest that, at a charge of +4, +3 or +2, the vacancy may have a lower structure than this search found. So the values that this is estimated to change most aren't given, and others may be off by some tenths of an eV. The other values and notes are for the structures that were found, which may persist behind a barrier that wasn't calculated."]}, "run_times": {"this_property": ["Our DFT code, r²SCAN DFPT permittivity and Born charges with their ground state (8 atoms, 128 k-points, 9×9×9 k-mesh for the density and further k-points of its own for the field's response): 1.7 min on 16 vCPUs (AMD EPYC).", "Our DFT code, RPA@r²SCAN dielectric matrix at one q-point with its ground state (8 atoms, 4 k-points, 706 empty bands, 150 eV screening cutoff): 8 s on 16 vCPUs (AMD EPYC).", "Our DFT code, DD-RSH-CAM single point (8 atoms, 5×5×5 k-mesh): 61 s on 16 vCPUs (AMD EPYC).", "Our DFT code, DD-RSH-CAM's screened stand-in single point with band energies (8 atoms, 5×5×5 k-mesh, bands at 2 k-points): 90 s on 16 vCPUs (AMD EPYC).", "Our DFT code, r²SCAN single point (8 atoms, 4×4×4 k-mesh): 5 s on 4 vCPUs (Intel Xeon 6975P-C).", "Our DFT code, HSE06 single point with band energies (8 atoms, 5×5×5 k-mesh, bands at 2 k-points): 71 s on 16 vCPUs (AMD EPYC).", "Our DFT code, r²SCAN single point with band energies (8 atoms, 128 k-points, bands at 4 k-points): 6 s on 4 vCPUs (AMD EPYC).", "Our DFT code, r²SCAN DFPT Γ-point phonons, permittivity and Born charges with their ground state (8 atoms, 128 k-points, 9×9×9 k-mesh for the density and further k-points of its own for the field's response): 1.7 min on 16 vCPUs (AMD EPYC).", "pydefect, finite-size charge corrections, 41 runs: 2 to 4 s each on 4 vCPUs (AMD EPYC), summing to 2.2 min.", "Its runs, timed or not, include those on the perfect crystal, and the semilocal search for the defect's structures."]}}